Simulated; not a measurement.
{"formula": "LaY2Se4", "space_group": "Cmcm", "property": "electric field gradients and quadrupole couplings", "method": {"name": "r²SCAN+rVV10", "program": "dft", "known_error": "In our tests on 74 crystals, 83 quadrupole couplings of various elements lay typically 10% from the measured ones, and within 25% four times in five, though small ones can be far off."}, "notes": ["The gradients are for atoms at rest. Vzz is the tensor's principal value of largest size. A coupling is the size of eQVzz/h, for the isotope's tabulated quadrupole moment Q (Stone, IAEA, INDC(NDS)-0833, 2021). A site's number counts its element's sites in the structure's order."], "caution": "Some of these results are doubtful; see the notes after them.", "structure": {"cell": {"a": 4.065, "b": 13.415, "c": 13.788}, "sites": [["La", "4c", 0, 0.1202, 0.25], ["Y", "8f", 0, 0.3687, 0.066], ["Se", "4a", 0, 0, 0], ["Se", "4c", 0, 0.4558, 0.25], ["Se", "8f", 0, 0.2726, 0.6198]], "relaxed_in": "r²SCAN+rVV10", "starting_structure": "a calculated one from the Alexandria database"}, "values": {"sites": {"La": {"Vzz_1e21_V_per_m2": 12.8, "asymmetry": 0.87, "Vzz_axis": "along c", "isotope": "139La", "quadrupole_coupling_size_MHz": 63.7, "highest_NQR_line_MHz": 12.5}, "Y": {"Vzz_1e21_V_per_m2": -1.0, "asymmetry": 0.08}, "Se1": {"Vzz_1e21_V_per_m2": 2.59, "asymmetry": 0.46}, "Se2": {"Vzz_1e21_V_per_m2": 2.02, "asymmetry": 0.23}, "Se3": {"Vzz_1e21_V_per_m2": -4.17, "asymmetry": 0.09}}}, "ground_state": {"method": "r²SCAN+rVV10", "program": "dft", "energy_above_hull_meV_per_atom": 1, "magnetic_order": "none"}, "notes_on_the_results": {"notes": ["At Y, Se1, Se2 and Se3, a coarser mesh of k-points may change the gradient by up to a quarter, or by 0.04 × 10²¹ V/m² where it is small.", "Where the asymmetry is near 1, Vzz's sign and axis say little."]}, "run_times": {"this_property": ["r²SCAN+rVV10 single point with electric field gradients, 2 runs (14 atoms): 15 s (240 k-points) and 30 s (576 k-points) on 16 vCPUs (AMD EPYC)."]}}